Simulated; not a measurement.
{"series": "dissociative adsorption, as the site's atoms change (reaction: BH₃(g) → BH₂* + H*; crystal: Ge; face: (001)-2×1; cover of the other sites: H; site: the two atoms of one dimer)", "what_changes": "the site's atoms", "about": "These values are gathered from the members' own records, and the series may have further members that aren't given here. A pair of members is compared in the methods that have both. The methods disagree on it if two put it in opposite orders, each by more than any stated margin, and it's otherwise too close to tell if one is within that margin. Signs are counted likewise. A percentage is null where the mean size is within the margin. Agreement between methods doesn't show that they're right.", "quantities": [{"quantity": "the barrier from the lowest earlier minimum on the surface to the saddle, in eV", "methods_and_checks": ["Plane-wave PAW DFT on slabs in the DFT code, with no zero-point terms. A learned potential proposed the structures, r²SCAN+rVV10 converged them, and any other method is a single point on those. This sort of step missed our check against measurements. Against 3 measured activation energies of hydrides' and HCl's sticking on Si(001) and Ge(001), with zero-point terms added and the lowest of our mechanisms for each, r²SCAN+rVV10 was off by 0.33 eV on average (98% of their mean size), and too low in each. On the same structures the error was 0.26 eV (77%) in HSE06-D3(BJ), 0.21 eV (62%) in rev-vdW-DF2, 0.19 eV (57%) in RPBE. An apparent activation energy of sticking is only a rough measure of the saddle's energy from the gas. RPBE has no dispersion term, so can put a state that dispersion binds, as it does a large adsorbed molecule, far too high. The methods' agreement is therefore also counted without it. A value “on a cluster” is a hybrid's on the slab, corrected to the named method on a cluster that is cut from it, and so isn't independent of that hybrid's."], "members": [{"member": "at the two atoms of one dimer (bare Ge and bare Ge)", "note": "Its own record lists a doubt.", "r²SCAN+rVV10": 0.09, "HSE06-D3(BJ)": 0.09, "rev-vdW-DF2": 0.12, "RPBE": 0.12, "ωB97M-V on a cluster": 0.02}, {"member": "at the two atoms of one dimer (bare Ge and bare Sn)", "r²SCAN+rVV10": 0.21, "HSE06-D3(BJ)": 0.2, "rev-vdW-DF2": 0.3, "RPBE": 0.32, "ωB97M-V on a cluster": 0.15}], "agreement": {"margin": 0.03, "all methods but RPBE and ωB97M-V on a cluster": {"on_each_member's_sign": {"agree": 2, "disagree": 0}, "on_each_pair's_order": {"agree": 1, "disagree": 0}}, "all methods": {"on_each_member's_sign": {"agree": 1, "disagree": 0, "too_close_to_tell": 1}, "on_each_pair's_order": {"agree": 1, "disagree": 0}}, "HSE06-D3(BJ) against r²SCAN+rVV10": {"on_each_member's_sign": {"agree": 2, "disagree": 0}, "on_each_pair's_order": {"agree": 1, "disagree": 0}, "mean_difference": -0.005, "mean_absolute_difference_as_percent_of_the_mean_size": 3.3, "mean_absolute_difference_in_changes_between_members_as_percent_of_their_mean_size": 8.3}, "rev-vdW-DF2 against r²SCAN+rVV10": {"on_each_member's_sign": {"agree": 2, "disagree": 0}, "on_each_pair's_order": {"agree": 1, "disagree": 0}, "mean_difference": 0.06, "mean_absolute_difference_as_percent_of_the_mean_size": 40.0, "mean_absolute_difference_in_changes_between_members_as_percent_of_their_mean_size": 50.0}, "RPBE against r²SCAN+rVV10": {"on_each_member's_sign": {"agree": 2, "disagree": 0}, "on_each_pair's_order": {"agree": 1, "disagree": 0}, "mean_difference": 0.07, "mean_absolute_difference_as_percent_of_the_mean_size": 46.7, "mean_absolute_difference_in_changes_between_members_as_percent_of_their_mean_size": 66.7}, "ωB97M-V on a cluster against r²SCAN+rVV10": {"on_each_member's_sign": {"agree": 1, "disagree": 0, "too_close_to_tell": 1}, "on_each_pair's_order": {"agree": 1, "disagree": 0}, "mean_difference": -0.065, "mean_absolute_difference_as_percent_of_the_mean_size": 43.3, "mean_absolute_difference_in_changes_between_members_as_percent_of_their_mean_size": 8.3}}}, {"quantity": "the largest rise on the whole way from the reactants to the products, any desorption included, in eV", "methods_and_checks": ["Plane-wave PAW DFT on slabs in the DFT code, with no zero-point terms. A learned potential proposed the structures, r²SCAN+rVV10 converged them, and any other method is a single point on those. This sort of step missed our check against measurements. Against 3 measured activation energies of hydrides' and HCl's sticking on Si(001) and Ge(001), with zero-point terms added and the lowest of our mechanisms for each, r²SCAN+rVV10 was off by 0.33 eV on average (98% of their mean size), and too low in each. On the same structures the error was 0.26 eV (77%) in HSE06-D3(BJ), 0.21 eV (62%) in rev-vdW-DF2, 0.19 eV (57%) in RPBE. An apparent activation energy of sticking is only a rough measure of the saddle's energy from the gas. RPBE has no dispersion term, so can put a state that dispersion binds, as it does a large adsorbed molecule, far too high. The methods' agreement is therefore also counted without it. A value “on a cluster” is a hybrid's on the slab, corrected to the named method on a cluster that is cut from it, and so isn't independent of that hybrid's."], "members": [{"member": "at the two atoms of one dimer (bare Ge and bare Ge)", "note": "Its own record lists a doubt.", "r²SCAN+rVV10": 0.09, "HSE06-D3(BJ)": 0.09, "rev-vdW-DF2": 0.12, "RPBE": 0.12, "ωB97M-V on a cluster": 0.02}, {"member": "at the two atoms of one dimer (bare Ge and bare Sn)", "r²SCAN+rVV10": 0.21, "HSE06-D3(BJ)": 0.2, "rev-vdW-DF2": 0.3, "RPBE": 0.32, "ωB97M-V on a cluster": 0.15}], "agreement": {"margin": 0.03, "all methods but RPBE and ωB97M-V on a cluster": {"on_each_member's_sign": {"agree": 2, "disagree": 0}, "on_each_pair's_order": {"agree": 1, "disagree": 0}}, "all methods": {"on_each_member's_sign": {"agree": 1, "disagree": 0, "too_close_to_tell": 1}, "on_each_pair's_order": {"agree": 1, "disagree": 0}}, "HSE06-D3(BJ) against r²SCAN+rVV10": {"on_each_member's_sign": {"agree": 2, "disagree": 0}, "on_each_pair's_order": {"agree": 1, "disagree": 0}, "mean_difference": -0.005, "mean_absolute_difference_as_percent_of_the_mean_size": 3.3, "mean_absolute_difference_in_changes_between_members_as_percent_of_their_mean_size": 8.3}, "rev-vdW-DF2 against r²SCAN+rVV10": {"on_each_member's_sign": {"agree": 2, "disagree": 0}, "on_each_pair's_order": {"agree": 1, "disagree": 0}, "mean_difference": 0.06, "mean_absolute_difference_as_percent_of_the_mean_size": 40.0, "mean_absolute_difference_in_changes_between_members_as_percent_of_their_mean_size": 50.0}, "RPBE against r²SCAN+rVV10": {"on_each_member's_sign": {"agree": 2, "disagree": 0}, "on_each_pair's_order": {"agree": 1, "disagree": 0}, "mean_difference": 0.07, "mean_absolute_difference_as_percent_of_the_mean_size": 46.7, "mean_absolute_difference_in_changes_between_members_as_percent_of_their_mean_size": 66.7}, "ωB97M-V on a cluster against r²SCAN+rVV10": {"on_each_member's_sign": {"agree": 1, "disagree": 0, "too_close_to_tell": 1}, "on_each_pair's_order": {"agree": 1, "disagree": 0}, "mean_difference": -0.065, "mean_absolute_difference_as_percent_of_the_mean_size": 43.3, "mean_absolute_difference_in_changes_between_members_as_percent_of_their_mean_size": 8.3}}}, {"quantity": "the saddle's energy from the gas, in eV", "methods_and_checks": ["Plane-wave PAW DFT on slabs in the DFT code, with no zero-point terms. A learned potential proposed the structures, r²SCAN+rVV10 converged them, and any other method is a single point on those. This sort of step missed our check against measurements. Against 3 measured activation energies of hydrides' and HCl's sticking on Si(001) and Ge(001), with zero-point terms added and the lowest of our mechanisms for each, r²SCAN+rVV10 was off by 0.33 eV on average (98% of their mean size), and too low in each. On the same structures the error was 0.26 eV (77%) in HSE06-D3(BJ), 0.21 eV (62%) in rev-vdW-DF2, 0.19 eV (57%) in RPBE. An apparent activation energy of sticking is only a rough measure of the saddle's energy from the gas. RPBE has no dispersion term, so can put a state that dispersion binds, as it does a large adsorbed molecule, far too high. The methods' agreement is therefore also counted without it. A value “on a cluster” is a hybrid's on the slab, corrected to the named method on a cluster that is cut from it, and so isn't independent of that hybrid's."], "members": [{"member": "at the two atoms of one dimer (bare Ge and bare Ge)", "note": "Its own record lists a doubt.", "r²SCAN+rVV10": -1.48, "HSE06-D3(BJ)": -1.46, "rev-vdW-DF2": -1.12, "RPBE": -0.82, "ωB97M-V on a cluster": -1.37}, {"member": "at the two atoms of one dimer (bare Ge and bare Sn)", "r²SCAN+rVV10": -1.1, "HSE06-D3(BJ)": -1.06, "rev-vdW-DF2": -0.76, "RPBE": -0.45, "ωB97M-V on a cluster": -0.93}], "agreement": {"margin": 0.03, "all methods but RPBE and ωB97M-V on a cluster": {"on_each_member's_sign": {"agree": 2, "disagree": 0}, "on_each_pair's_order": {"agree": 1, "disagree": 0}}, "all methods": {"on_each_member's_sign": {"agree": 2, "disagree": 0}, "on_each_pair's_order": {"agree": 1, "disagree": 0}}, "HSE06-D3(BJ) against r²SCAN+rVV10": {"on_each_member's_sign": {"agree": 2, "disagree": 0}, "on_each_pair's_order": {"agree": 1, "disagree": 0}, "mean_difference": 0.03, "mean_absolute_difference_as_percent_of_the_mean_size": 2.3, "mean_absolute_difference_in_changes_between_members_as_percent_of_their_mean_size": 5.3}, "rev-vdW-DF2 against r²SCAN+rVV10": {"on_each_member's_sign": {"agree": 2, "disagree": 0}, "on_each_pair's_order": {"agree": 1, "disagree": 0}, "mean_difference": 0.35, "mean_absolute_difference_as_percent_of_the_mean_size": 27.1, "mean_absolute_difference_in_changes_between_members_as_percent_of_their_mean_size": 5.3}, "RPBE against r²SCAN+rVV10": {"on_each_member's_sign": {"agree": 2, "disagree": 0}, "on_each_pair's_order": {"agree": 1, "disagree": 0}, "mean_difference": 0.655, "mean_absolute_difference_as_percent_of_the_mean_size": 50.8, "mean_absolute_difference_in_changes_between_members_as_percent_of_their_mean_size": 2.6}, "ωB97M-V on a cluster against r²SCAN+rVV10": {"on_each_member's_sign": {"agree": 2, "disagree": 0}, "on_each_pair's_order": {"agree": 1, "disagree": 0}, "mean_difference": 0.14, "mean_absolute_difference_as_percent_of_the_mean_size": 10.9, "mean_absolute_difference_in_changes_between_members_as_percent_of_their_mean_size": 15.8}}}, {"quantity": "the adsorption energy, in eV", "methods_and_checks": ["Plane-wave PAW DFT on slabs in the DFT code, with no zero-point terms. A learned potential proposed the structures, r²SCAN+rVV10 converged them, and any other method is a single point on those. This sort of step missed our check against measurements. Against 3 measured activation energies of hydrides' and HCl's sticking on Si(001) and Ge(001), with zero-point terms added and the lowest of our mechanisms for each, r²SCAN+rVV10 was off by 0.33 eV on average (98% of their mean size), and too low in each. On the same structures the error was 0.26 eV (77%) in HSE06-D3(BJ), 0.21 eV (62%) in rev-vdW-DF2, 0.19 eV (57%) in RPBE. An apparent activation energy of sticking is only a rough measure of the saddle's energy from the gas. RPBE has no dispersion term, so can put a state that dispersion binds, as it does a large adsorbed molecule, far too high. The methods' agreement is therefore also counted without it. A value “on a cluster” is a hybrid's on the slab, corrected to the named method on a cluster that is cut from it, and so isn't independent of that hybrid's."], "members": [{"member": "at the two atoms of one dimer (bare Ge and bare Ge)", "note": "Its own record lists a doubt.", "r²SCAN+rVV10": -1.57, "HSE06-D3(BJ)": -1.55, "rev-vdW-DF2": -1.24, "RPBE": -0.94, "ωB97M-V on a cluster": -1.39}, {"member": "at the two atoms of one dimer (bare Ge and bare Sn)", "r²SCAN+rVV10": -1.31, "HSE06-D3(BJ)": -1.26, "rev-vdW-DF2": -1.06, "RPBE": -0.77, "ωB97M-V on a cluster": -1.08}], "agreement": {"margin": 0.03, "all methods but RPBE and ωB97M-V on a cluster": {"on_each_member's_sign": {"agree": 2, "disagree": 0}, "on_each_pair's_order": {"agree": 1, "disagree": 0}}, "all methods": {"on_each_member's_sign": {"agree": 2, "disagree": 0}, "on_each_pair's_order": {"agree": 1, "disagree": 0}}, "HSE06-D3(BJ) against r²SCAN+rVV10": {"on_each_member's_sign": {"agree": 2, "disagree": 0}, "on_each_pair's_order": {"agree": 1, "disagree": 0}, "mean_difference": 0.035, "mean_absolute_difference_as_percent_of_the_mean_size": 2.4, "mean_absolute_difference_in_changes_between_members_as_percent_of_their_mean_size": 11.5}, "rev-vdW-DF2 against r²SCAN+rVV10": {"on_each_member's_sign": {"agree": 2, "disagree": 0}, "on_each_pair's_order": {"agree": 1, "disagree": 0}, "mean_difference": 0.29, "mean_absolute_difference_as_percent_of_the_mean_size": 20.1, "mean_absolute_difference_in_changes_between_members_as_percent_of_their_mean_size": 30.8}, "RPBE against r²SCAN+rVV10": {"on_each_member's_sign": {"agree": 2, "disagree": 0}, "on_each_pair's_order": {"agree": 1, "disagree": 0}, "mean_difference": 0.585, "mean_absolute_difference_as_percent_of_the_mean_size": 40.6, "mean_absolute_difference_in_changes_between_members_as_percent_of_their_mean_size": 34.6}, "ωB97M-V on a cluster against r²SCAN+rVV10": {"on_each_member's_sign": {"agree": 2, "disagree": 0}, "on_each_pair's_order": {"agree": 1, "disagree": 0}, "mean_difference": 0.205, "mean_absolute_difference_as_percent_of_the_mean_size": 14.2, "mean_absolute_difference_in_changes_between_members_as_percent_of_their_mean_size": 19.2}}}, {"quantity": "the reaction energy, in eV", "methods_and_checks": ["Plane-wave PAW DFT on slabs in the DFT code, with no zero-point terms. A learned potential proposed the structures, r²SCAN+rVV10 converged them, and any other method is a single point on those. This sort of step missed our check against measurements. Against 3 measured activation energies of hydrides' and HCl's sticking on Si(001) and Ge(001), with zero-point terms added and the lowest of our mechanisms for each, r²SCAN+rVV10 was off by 0.33 eV on average (98% of their mean size), and too low in each. On the same structures the error was 0.26 eV (77%) in HSE06-D3(BJ), 0.21 eV (62%) in rev-vdW-DF2, 0.19 eV (57%) in RPBE. An apparent activation energy of sticking is only a rough measure of the saddle's energy from the gas. RPBE has no dispersion term, so can put a state that dispersion binds, as it does a large adsorbed molecule, far too high. The methods' agreement is therefore also counted without it. A value “on a cluster” is a hybrid's on the slab, corrected to the named method on a cluster that is cut from it, and so isn't independent of that hybrid's."], "members": [{"member": "at the two atoms of one dimer (bare Ge and bare Ge)", "note": "Its own record lists a doubt.", "r²SCAN+rVV10": -1.76, "HSE06-D3(BJ)": -1.77, "rev-vdW-DF2": -1.44, "RPBE": -1.12, "ωB97M-V on a cluster": -1.63}, {"member": "at the two atoms of one dimer (bare Ge and bare Sn)", "r²SCAN+rVV10": -1.46, "HSE06-D3(BJ)": -1.45, "rev-vdW-DF2": -1.12, "RPBE": -0.81, "ωB97M-V on a cluster": -1.32}], "agreement": {"margin": 0.03, "all methods but RPBE and ωB97M-V on a cluster": {"on_each_member's_sign": {"agree": 2, "disagree": 0}, "on_each_pair's_order": {"agree": 1, "disagree": 0}}, "all methods": {"on_each_member's_sign": {"agree": 2, "disagree": 0}, "on_each_pair's_order": {"agree": 1, "disagree": 0}}, "HSE06-D3(BJ) against r²SCAN+rVV10": {"on_each_member's_sign": {"agree": 2, "disagree": 0}, "on_each_pair's_order": {"agree": 1, "disagree": 0}, "mean_difference": 0.0, "mean_absolute_difference_as_percent_of_the_mean_size": 0.6, "mean_absolute_difference_in_changes_between_members_as_percent_of_their_mean_size": 6.7}, "rev-vdW-DF2 against r²SCAN+rVV10": {"on_each_member's_sign": {"agree": 2, "disagree": 0}, "on_each_pair's_order": {"agree": 1, "disagree": 0}, "mean_difference": 0.33, "mean_absolute_difference_as_percent_of_the_mean_size": 20.5, "mean_absolute_difference_in_changes_between_members_as_percent_of_their_mean_size": 6.7}, "RPBE against r²SCAN+rVV10": {"on_each_member's_sign": {"agree": 2, "disagree": 0}, "on_each_pair's_order": {"agree": 1, "disagree": 0}, "mean_difference": 0.645, "mean_absolute_difference_as_percent_of_the_mean_size": 40.1, "mean_absolute_difference_in_changes_between_members_as_percent_of_their_mean_size": 3.3}, "ωB97M-V on a cluster against r²SCAN+rVV10": {"on_each_member's_sign": {"agree": 2, "disagree": 0}, "on_each_pair's_order": {"agree": 1, "disagree": 0}, "mean_difference": 0.135, "mean_absolute_difference_as_percent_of_the_mean_size": 8.4, "mean_absolute_difference_in_changes_between_members_as_percent_of_their_mean_size": 3.3}}}]}